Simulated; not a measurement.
{"series": "Core levels of the products of the adsorption of PCl3 on monoclinic HfO₂(-111)", "what_changes": "how the surface is ended", "about": "These values are gathered from the members' own records, and the series may have further members that aren't given here. A pair of members is compared in the methods that have both. The methods disagree on it if two put it in opposite orders, each by more than any stated margin, and it's otherwise too close to tell if one is within that margin. Signs are counted likewise. A percentage is null where the mean size is within the margin. Agreement between methods doesn't show that they're right.", "quantities": [{"quantity": "P 2p3/2 binding energy from the clean face's vacuum level, in eV", "methods_and_checks": ["Plane-wave PAW DFT in VASP 6.6.1, as the difference of total energies with and without a core hole, corrected on a surface for the hole's periodic images. Each functional takes the same structure, which r²SCAN+rVV10 in our DFT code relaxed, mostly from a learned potential's proposal. Each element's binding energies are tied to one measured line, so the functionals' agreement on their size shows little, and it's their changes between members that test them. The runs have a frozen core, and on our test molecules r²SCAN's 2p shifts of Al, Si, P and S were on average 6 to 7% larger than all-electron PySCF's, by up to 0.6 eV, and some metals' were off by as large a share or more. A small shift whose initial- and final-state parts nearly cancel can be off by a larger one. A member with unlike atoms of an element gives the sort that its note names. Unless the quantity names an element, that atom can be of another element from one member to the next, as the one that binds comes first. Outside metals each face has its own zero, its vacuum level, so a change of binding energy between faces includes that of their potentials, and spectra wouldn't show it as it stands. Members can differ in their site and coverage, and their own records have the known errors."], "members": [{"member": "bare monoclinic HfO₂(-111)", "note": "2p3/2 of P in Cl2P, bonded to 2 Cl, and to O of the surface; its sort is unchecked against measurements", "r²SCAN": 138.58, "HSE06": 138.88, "PBEsol": 138.37}, {"member": "hydroxylated monoclinic HfO₂(-111), with 2.3 terminal OH and 2.3 bridging OH per nm²", "note": "2p3/2 of P in Cl2P, bonded to 2 Cl, and to O of the surface; its sort is unchecked against measurements", "r²SCAN": 137.87, "HSE06": 138.09, "PBEsol": 137.68}], "agreement": {"margin": 0.1, "all methods": {"on_each_member's_sign": {"agree": 2, "disagree": 0}, "on_each_pair's_order": {"agree": 1, "disagree": 0}}, "HSE06 against r²SCAN": {"on_each_member's_sign": {"agree": 2, "disagree": 0}, "on_each_pair's_order": {"agree": 1, "disagree": 0}, "mean_difference": 0.26, "mean_absolute_difference_as_percent_of_the_mean_size": 0.2, "mean_absolute_difference_in_changes_between_members_as_percent_of_their_mean_size": 11.3}, "PBEsol against r²SCAN": {"on_each_member's_sign": {"agree": 2, "disagree": 0}, "on_each_pair's_order": {"agree": 1, "disagree": 0}, "mean_difference": -0.2, "mean_absolute_difference_as_percent_of_the_mean_size": 0.1, "mean_absolute_difference_in_changes_between_members_as_percent_of_their_mean_size": 2.8}}}, {"quantity": "shift from free PCl3's P bonded to 3 Cl, in eV", "methods_and_checks": ["Plane-wave PAW DFT in VASP 6.6.1, as the difference of total energies with and without a core hole, corrected on a surface for the hole's periodic images. Each functional takes the same structure, which r²SCAN+rVV10 in our DFT code relaxed, mostly from a learned potential's proposal. Each element's binding energies are tied to one measured line, so the functionals' agreement on their size shows little, and it's their changes between members that test them. The runs have a frozen core, and on our test molecules r²SCAN's 2p shifts of Al, Si, P and S were on average 6 to 7% larger than all-electron PySCF's, by up to 0.6 eV, and some metals' were off by as large a share or more. A small shift whose initial- and final-state parts nearly cancel can be off by a larger one. A member with unlike atoms of an element gives the sort that its note names. Unless the quantity names an element, that atom can be of another element from one member to the next, as the one that binds comes first. Outside metals each face has its own zero, its vacuum level, so a change of binding energy between faces includes that of their potentials, and spectra wouldn't show it as it stands. Members can differ in their site and coverage, and their own records have the known errors."], "members": [{"member": "bare monoclinic HfO₂(-111)", "note": "2p3/2 of P in Cl2P, bonded to 2 Cl, and to O of the surface; counted from free PCl3's P bonded to 3 Cl; its sort is unchecked against measurements", "r²SCAN": -1.28, "HSE06": -1.11, "PBEsol": -1.36}, {"member": "hydroxylated monoclinic HfO₂(-111), with 2.3 terminal OH and 2.3 bridging OH per nm²", "note": "2p3/2 of P in Cl2P, bonded to 2 Cl, and to O of the surface; counted from free PCl3's P bonded to 3 Cl; its sort is unchecked against measurements", "r²SCAN": -1.99, "HSE06": -1.9, "PBEsol": -2.05}], "agreement": {"margin": 0.1, "all methods": {"on_each_member's_sign": {"agree": 2, "disagree": 0}, "on_each_pair's_order": {"agree": 1, "disagree": 0}}, "HSE06 against r²SCAN": {"on_each_member's_sign": {"agree": 2, "disagree": 0}, "on_each_pair's_order": {"agree": 1, "disagree": 0}, "mean_difference": 0.13, "mean_absolute_difference_as_percent_of_the_mean_size": 8.0, "mean_absolute_difference_in_changes_between_members_as_percent_of_their_mean_size": 11.3}, "PBEsol against r²SCAN": {"on_each_member's_sign": {"agree": 2, "disagree": 0}, "on_each_pair's_order": {"agree": 1, "disagree": 0}, "mean_difference": -0.07, "mean_absolute_difference_as_percent_of_the_mean_size": 4.3, "mean_absolute_difference_in_changes_between_members_as_percent_of_their_mean_size": 2.8}}}, {"quantity": "Cl 2p3/2 binding energy from the clean face's vacuum level, in eV", "methods_and_checks": ["Plane-wave PAW DFT in VASP 6.6.1, as the difference of total energies with and without a core hole, corrected on a surface for the hole's periodic images. Each functional takes the same structure, which r²SCAN+rVV10 in our DFT code relaxed, mostly from a learned potential's proposal. Each element's binding energies are tied to one measured line, so the functionals' agreement on their size shows little, and it's their changes between members that test them. The runs have a frozen core, and on our test molecules r²SCAN's 2p shifts of Al, Si, P and S were on average 6 to 7% larger than all-electron PySCF's, by up to 0.6 eV, and some metals' were off by as large a share or more. A small shift whose initial- and final-state parts nearly cancel can be off by a larger one. A member with unlike atoms of an element gives the sort that its note names. Unless the quantity names an element, that atom can be of another element from one member to the next, as the one that binds comes first. Outside metals each face has its own zero, its vacuum level, so a change of binding energy between faces includes that of their potentials, and spectra wouldn't show it as it stands. Members can differ in their site and coverage, and their own records have the known errors."], "members": [{"member": "bare monoclinic HfO₂(-111)", "note": "2p3/2 of Cl, bonded to 2 Hf of the surface; its sort is unchecked against measurements", "r²SCAN": 203.5, "HSE06": 203.5, "PBEsol": 203.58}, {"member": "hydroxylated monoclinic HfO₂(-111), with 2.3 terminal OH and 2.3 bridging OH per nm²", "note": "2p3/2 of Cl, bonded to Hf of the surface; its sort is unchecked against measurements", "r²SCAN": 202.78, "HSE06": 202.76, "PBEsol": 202.86}], "agreement": {"margin": 0.1, "all methods": {"on_each_member's_sign": {"agree": 2, "disagree": 0}, "on_each_pair's_order": {"agree": 1, "disagree": 0}}, "HSE06 against r²SCAN": {"on_each_member's_sign": {"agree": 2, "disagree": 0}, "on_each_pair's_order": {"agree": 1, "disagree": 0}, "mean_difference": -0.01, "mean_absolute_difference_as_percent_of_the_mean_size": 0.0, "mean_absolute_difference_in_changes_between_members_as_percent_of_their_mean_size": 2.8}, "PBEsol against r²SCAN": {"on_each_member's_sign": {"agree": 2, "disagree": 0}, "on_each_pair's_order": {"agree": 1, "disagree": 0}, "mean_difference": 0.08, "mean_absolute_difference_as_percent_of_the_mean_size": 0.0, "mean_absolute_difference_in_changes_between_members_as_percent_of_their_mean_size": 0.0}}}, {"quantity": "shift from free PCl3's Cl bonded to P, in eV", "methods_and_checks": ["Plane-wave PAW DFT in VASP 6.6.1, as the difference of total energies with and without a core hole, corrected on a surface for the hole's periodic images. Each functional takes the same structure, which r²SCAN+rVV10 in our DFT code relaxed, mostly from a learned potential's proposal. Each element's binding energies are tied to one measured line, so the functionals' agreement on their size shows little, and it's their changes between members that test them. The runs have a frozen core, and on our test molecules r²SCAN's 2p shifts of Al, Si, P and S were on average 6 to 7% larger than all-electron PySCF's, by up to 0.6 eV, and some metals' were off by as large a share or more. A small shift whose initial- and final-state parts nearly cancel can be off by a larger one. A member with unlike atoms of an element gives the sort that its note names. Unless the quantity names an element, that atom can be of another element from one member to the next, as the one that binds comes first. Outside metals each face has its own zero, its vacuum level, so a change of binding energy between faces includes that of their potentials, and spectra wouldn't show it as it stands. Members can differ in their site and coverage, and their own records have the known errors."], "members": [{"member": "bare monoclinic HfO₂(-111)", "note": "2p3/2 of Cl, bonded to 2 Hf of the surface; counted from free PCl3's Cl bonded to P; its sort is unchecked against measurements", "r²SCAN": -2.89, "HSE06": -2.89, "PBEsol": -2.8}, {"member": "hydroxylated monoclinic HfO₂(-111), with 2.3 terminal OH and 2.3 bridging OH per nm²", "note": "2p3/2 of Cl, bonded to Hf of the surface; counted from free PCl3's Cl bonded to P; its sort is unchecked against measurements", "r²SCAN": -3.61, "HSE06": -3.63, "PBEsol": -3.53}], "agreement": {"margin": 0.1, "all methods": {"on_each_member's_sign": {"agree": 2, "disagree": 0}, "on_each_pair's_order": {"agree": 1, "disagree": 0}}, "HSE06 against r²SCAN": {"on_each_member's_sign": {"agree": 2, "disagree": 0}, "on_each_pair's_order": {"agree": 1, "disagree": 0}, "mean_difference": -0.01, "mean_absolute_difference_as_percent_of_the_mean_size": 0.3, "mean_absolute_difference_in_changes_between_members_as_percent_of_their_mean_size": 2.8}, "PBEsol against r²SCAN": {"on_each_member's_sign": {"agree": 2, "disagree": 0}, "on_each_pair's_order": {"agree": 1, "disagree": 0}, "mean_difference": 0.085, "mean_absolute_difference_as_percent_of_the_mean_size": 2.6, "mean_absolute_difference_in_changes_between_members_as_percent_of_their_mean_size": 1.4}}}, {"quantity": "shift from the substrate's own line, of a surface atom that the species has changed, in eV", "methods_and_checks": ["Plane-wave PAW DFT in VASP 6.6.1, as the difference of total energies with and without a core hole, corrected on a surface for the hole's periodic images. Each functional takes the same structure, which r²SCAN+rVV10 in our DFT code relaxed, mostly from a learned potential's proposal. Each element's binding energies are tied to one measured line, so the functionals' agreement on their size shows little, and it's their changes between members that test them. The runs have a frozen core, and on our test molecules r²SCAN's 2p shifts of Al, Si, P and S were on average 6 to 7% larger than all-electron PySCF's, by up to 0.6 eV, and some metals' were off by as large a share or more. A small shift whose initial- and final-state parts nearly cancel can be off by a larger one. A member with unlike atoms of an element gives the sort that its note names. Unless the quantity names an element, that atom can be of another element from one member to the next, as the one that binds comes first. Outside metals each face has its own zero, its vacuum level, so a change of binding energy between faces includes that of their potentials, and spectra wouldn't show it as it stands. Members can differ in their site and coverage, and their own records have the known errors."], "members": [{"member": "bare monoclinic HfO₂(-111)", "note": "4f7/2 of surface Hf bonded to 6 O, and to Cl of the species; its sort is unchecked against measurements", "r²SCAN": 0.14, "HSE06": 0.15, "PBEsol": 0.13}, {"member": "hydroxylated monoclinic HfO₂(-111), with 2.3 terminal OH and 2.3 bridging OH per nm²", "note": "4f7/2 of surface Hf bonded to 6 O, and to Cl of the species; its sort is unchecked against measurements", "r²SCAN": 0.02, "HSE06": 0.03, "PBEsol": 0.02}], "agreement": {"margin": 0.1, "all methods": {"on_each_member's_sign": {"agree": 1, "disagree": 0, "too_close_to_tell": 1}, "on_each_pair's_order": {"agree": 1, "disagree": 0}}, "HSE06 against r²SCAN": {"on_each_member's_sign": {"agree": 1, "disagree": 0, "too_close_to_tell": 1}, "on_each_pair's_order": {"agree": 1, "disagree": 0}, "mean_difference": 0.01, "mean_absolute_difference_as_percent_of_the_mean_size": null, "mean_absolute_difference_in_changes_between_members_as_percent_of_their_mean_size": 0.0}, "PBEsol against r²SCAN": {"on_each_member's_sign": {"agree": 1, "disagree": 0, "too_close_to_tell": 1}, "on_each_pair's_order": {"agree": 1, "disagree": 0}, "mean_difference": -0.005, "mean_absolute_difference_as_percent_of_the_mean_size": null, "mean_absolute_difference_in_changes_between_members_as_percent_of_their_mean_size": 8.3}}}]}